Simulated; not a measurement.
{"formula": "Sc8CoPd2", "space_group": "C2/m", "property": "orbital make-up of the electronic states", "method": {"name": "r²SCAN, with Löwdin's projections of the states", "program": "our DFT code", "known_error": "In our tests on 61 crystals, our DFT code and VASP agreed within 0.05 eV on a centre and 1 point on a share nine times in ten, but another choice of orbitals often changes a share by 10 to 60% of itself, and typically moves a centre by 0.1 eV, or by 0.3 for an early metal's d and 0.7 for a metal's p."}, "notes": ["Our DFT code projects the states on free atoms' orbitals, made orthogonal by Löwdin's method, and our own script averages over energy, so counts and shares are approximate.", "A shell's centre is the mean energy of the middle 80% of its filled states, over all its element's atoms, and its marks are the means around their 10% and 90% points. Its count includes its share of the bonds, so a formally empty shell has one too.", "Energies are from the Fermi level, and states are counted down to −12 eV, or −17 for Sc 3d. A shell may have gaps between its marks, so its centre is a mean and needn't be a level. Weight in a distant band can pull a mark far out, and the centre too.", "Densities of states are of both spins, and are converged to about 5%, except beside narrow peaks and in dips. Those at the Fermi level are averaged over about 0.1 eV, so beside a steep edge they take in its tail.", "The rest of the states lies in shells that aren't named, such as most elements' outer s, or in no orbital, as between the atoms. Most metals' empty p shells aren't projected on, so their neighbours' counts and shares take in part of that weight.", "The d shell of Sc is wide enough to take in part of the neighbours' states, so its weight in the filled states and at the Fermi level can be too high.", "The remaining notes are on the crystal's structure and ground state.", "r²SCAN puts the magnetic metals Cr, Fe and Co too low in energy beside many of their compounds, so one that has been made can seem unstable, most of all where that element is among its competing phases.", "r²SCAN can give a metal moments that are too large, or that the real one lacks, and can choose the wrong order."], "values": {"filled_shells": {"Sc 3d": {"electrons_per_atom": 1.9, "centre_eV": -1.32, "lower_mark_eV": -3.6, "upper_mark_eV": -0.2}, "Co 3d": {"electrons_per_atom": 7.9, "centre_eV": -2.01, "lower_mark_eV": -2.8, "upper_mark_eV": -1.2}, "Pd 4d": {"electrons_per_atom": 9.2, "centre_eV": -3.64, "lower_mark_eV": -4.0, "upper_mark_eV": -3.1}}, "states_at_the_fermi_level_per_eV_per_atom": 0.87, "mean_states_per_eV_per_atom_in_ranges_from_the_fermi_level": {"−1.5 to 0 eV": 0.86, "−0.3 to 0 eV": 1.24, "0 to 0.3 eV": 0.66, "0 to 1.5 eV": 1.27}, "shares_at_the_fermi_level_percent": {"Sc 3d": 72, "Pd 4d": 3, "Co 3d": 2, "the rest": 23}, "states_at_the_fermi_level_per_eV_per_atom_of_its_element": {"Sc 3d": 0.86, "Co 3d": 0.23, "Pd 4d": 0.12}}, "structure": {"cell": {"a": 15.828, "b": 4.762, "c": 6.327, "beta": 109.19}, "sites": [["Sc", "4i", 0.0951, 0, 0.4368], ["Sc", "4i", 0.1632, 0, 0.9616], ["Sc", "4i", 0.3031, 0, 0.7045], ["Sc", "4i", 0.4717, 0, 0.2071], ["Co", "2a", 0, 0, 0], ["Pd", "4i", 0.3181, 0, 0.3042]], "relaxed_in": "r²SCAN", "starting_structure": "a calculated one from the Alexandria database"}, "ground_state": {"method": "r²SCAN", "program": "our DFT code", "energy_above_hull_meV_per_atom": 20, "magnetic_order": "ferrimagnetic"}, "notes_on_the_results": {"notes": ["Within 1.5 eV of the Fermi level the density of states, per eV and atom and averaged over about 0.1 eV, is highest (2.10) at +1.20 eV. Within 1.5 eV of the Fermi level it is lowest (0.62) at +0.15 eV."]}, "run_times": {"this_property": ["Our DFT code, r²SCAN single point with density of states, 2 runs (11 atoms, 384 k-points, 2,475-point k-mesh for the density of states, spin-polarised): 3.2 to 3.5 min each on 16 vCPUs (AMD EPYC)."]}}